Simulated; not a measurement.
{"formula": "Ga2Se3", "space_group": "Cc", "property": "point defect", "of": {"defect": "F on Se's site", "site": ["Se", "4a", 0.1342, 0.4146, 0.3631]}, "method": {"name": "HSE06 supercell at one k-point, with the atoms held where r²SCAN left them after a search in PBEsol, and corrected for its size", "program": "VASP 6.6.1, with our DFT code for the band gap and the permittivities, and pydefect 0.10.1 for the correction", "known_error": "Twenty donors' levels were 0.13 eV from measured ones on average, but the eight deeper than 0.1 eV were 0.3 off and the worst 1.2."}, "notes": ["Only the nearest neighbours are listed, so longer bonds may be left out.", "The remaining notes are on the crystal's structure and ground state.", "The gap in r²SCAN is typically 20 to 30% too narrow, by our tests."], "caution": "Some of these results are doubtful; see the notes after them.", "structure": {"cell": {"a": 6.727, "b": 11.829, "c": 6.696, "beta": 108.6}, "sites": [["Ga", "4a", 0, 0.085, 0], ["Ga", "4a", 0.032, 0.2514, 0.5036], ["Se", "4a", 0.1342, 0.4146, 0.3631], ["Se", "4a", 0.145, 0.2565, 0.8898], ["Se", "4a", 0.1617, 0.0782, 0.3849]], "relaxed_in": "r²SCAN", "starting_structure": "a measured one from the Crystallography Open Database"}, "values": {"host_band_gap_eV": 2.11, "stable_charges": [1, -1], "transition_levels": [{"charges": "+1/-1", "above_valence_band_eV": 1.51, "below_conduction_band_eV": 0.6}]}, "ground_state": {"method": "r²SCAN", "program": "our DFT code", "energy_above_hull_meV_per_atom": 0, "magnetic_order": "none"}, "notes_on_the_results": {"notes": ["Charges from +1 to −1 were calculated, in a supercell of 50 atoms whose images lie 10.9 Å apart. There, at one mean-value k-point, away from Γ, VASP relaxed eleven defect structures with PBEsol, and then, with r²SCAN, the best at each charge that the defect held. A relaxation stops, often at its first step in the second functional, once it is predicted to gain under 4 meV more in the first or 8 meV in the second, and that gain is counted. One that runs out of steps may have up to 50 meV left. The size correction (after Kumagai and Oba) uses a static permittivity of 9.5 to 12.0 by axis. Of three sites it is on the one that is lowest at a charge of +1, by 1.00 and 1.04 eV in PBEsol. Its other charges were started only there, and on another site its levels may differ.", "VASP then ran HSE06 on four of the defect's structures and on the perfect cell, with the atoms held. Those are the states that were stable in r²SCAN or might become so, and the hybrid hasn't tested any other charge. The valence-band top is the perfect cell's highest level, moved by r²SCAN's step from its k-point to the true top, and the gap of 2.1 eV is HSE06's by our DFT code.", "As the Fermi level rises through the gap, the defect's charge goes from +1 to −1. (+1/−1) lies 1.51 eV above the valence-band top and 0.60 eV below the conduction-band bottom. It takes more than one electron at once (negative U), and there the charge 0 lies 0.18 eV higher.", "Counting from the valence-band top, the study from r²SCAN's energies, in the same gap, has (+1/0) at 1.41 eV; (0/−1) unsettled at 1.44 eV. That study's energy at a charge of 0 isn't plain r²SCAN's, whose self-interaction tends to spread a carrier. The trapped electron's energy is taken from its orbital, as calculated in the same structure without that carrier. Not all of that study's levels are settled.", "At a charge of +1, it has 2 Ga at 1.97 Å, where Se had 2 Ga at 2.34 Å, and lies 1.0 Å off the site. At a charge of −1, it has 2 Ga at 1.82 to 2.28 Å, where Se had 2 Ga at 2.34 Å, and lies 1.0 Å off the site, and one Ga atom has moved 0.9 Å towards the defect's site.", "With self-interaction taken out, the study in r²SCAN traps an electron 0.70 eV from the conduction-band bottom, at a charge of 0. Methods can differ by half an eV or more on such a carrier, even on one structure.", "The remaining notes are on the crystal's structure and ground state.", "Only estimates put some other structures of this formula higher, so one may still be lower. They rest partly on a stored DFT result in VASP's r²SCAN, shifted by a fit to the scale of our DFT code's r²SCAN, and partly on a structure that a learned potential relaxed, and DFT didn't."]}, "run_times": {"this_property": ["Our DFT code, r²SCAN single point (10 atoms, 36 k-points): 5 s on 4 vCPUs (AMD EPYC 9R05).", "Our DFT code, HSE06 single point with band energies (10 atoms, 36 k-points, bands at 1 k-point): 69 s on 16 vCPUs (AMD EPYC).", "Our DFT code, r²SCAN single point with band energies (10 atoms, 80 k-points, bands at 4 k-points): 47 s on 4 vCPUs (Intel Xeon).", "Our DFT code, r²SCAN DFPT Γ-point phonons, permittivity and Born charges with their ground state (10 atoms, 4×4×4 k-mesh, 6×6×6 k-mesh for the density and further k-points of its own for the field's response): 2.1 min on 16 vCPUs (AMD EPYC).", "pydefect, finite-size charge corrections, 15 runs: 1 to 4 s each on 4 vCPUs (AMD EPYC), summing to 36 s.", "Its runs, timed or not, include those on the perfect crystal, and the semilocal search for the defect's structures."]}}